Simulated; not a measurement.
{"formula": "Na3Li3In2F12", "space_group": "Ia-3d", "property": "refractive index and optical absorption", "method": {"name": "r²SCAN by independent particles, moved to HSE06's gap, without excitons, local fields, phonons or spin–orbit coupling", "program": "dft", "known_error": "In our tests on 54 crystals with direct gaps over 1.2 eV, it missed the refractive index measured below the gap by 3% on average, while Abbe numbers were about a quarter too high, and absorption near the edge was often only half the measured."}, "notes": ["The onsets rest on HSE06's gap, which is too narrow in such halides, and leave out excitons, which lower a real edge and so take back part of that error. In our tests on five, that gap lay from 1.5 eV under the measured edge of absorption to 0.3 above it.", "The remaining notes are on the crystal's structure and ground state.", "The gap of a halide in r²SCAN is typically 25 to 35% too narrow, by our tests."], "values": {"refractive_index_at_long_wavelengths": 1.39, "electronic_permittivity": 1.95, "refractive_index_at_589_nm": 1.4, "abbe_number": 88, "onset_of_direct_absorption_at_1_per_μm_eV": 8.0, "onset_above_band_gap_eV": 0.35, "onset_of_direct_absorption_at_10_per_μm_eV": 8.28, "direct_absorption_at_589_nm_per_μm": 0, "efficiency_of_an_ideal_solar_cell_0.5_μm_thick_by_direct_absorption_percent": 0.0}, "structure": {"cell": {"a": 12.599}, "sites": [["Na", "24c", 0.125, 0, 0.25], ["Li", "24d", 0.375, 0, 0.25], ["In", "16a", 0, 0, 0], ["F", "96h", 0.0305, 0.055, 0.6524]], "relaxed_in": "r²SCAN", "starting_structure": "a measured one from the Crystallography Open Database"}, "ground_state": {"method": "r²SCAN", "program": "dft", "energy_above_hull_meV_per_atom": 0, "magnetic_order": "none"}, "notes_on_the_results": {"notes": ["Every transition is moved up by 1.38 eV, which makes the least direct gap 7.66 eV, as in HSE06. That is also its band gap.", "The transition across r²SCAN's least direct gap, at Γ, is forbidden or nearly so: its Kane energy 2|p|²/m is under 0.01 eV. The first transition at that point whose mean Kane energy is 1 eV or more lies 0.35 eV higher.", "Direct absorption that is under 1 per μm, but can still matter in a thick piece, begins at the least direct gap of 7.66 eV.", "Up to 15 eV, the mean ε₂, smoothed by 0.1 eV, has peaks of 1.3 at 9.6 eV, 1.3 at 11.8 eV and 1.2 at 13.3 eV."]}, "run_times": {"this_property": ["HSE06 single point with band energies (80 atoms, 2×2×2 k-mesh, bands at 1 k-point): 40 s on 32 vCPUs (AMD EPYC).", "r²SCAN single point with independent-particle optics (80 atoms, 3×3×3 k-mesh, 528 bands, k·p interpolation between the k-points): 2.3 min on 16 vCPUs (Intel Xeon).", "r²SCAN single point with independent-particle optics (80 atoms, 3×3×3 k-mesh, 1 k-point for the optics, 154 empty bands): 36 s on 16 vCPUs (AMD EPYC).", "Together these used 68 vCPU-minutes."]}}